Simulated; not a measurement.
{"formula": "AgZnF3", "space_group": "R-3c", "property": "dielectric response", "method": {"name": "r²SCAN perturbation theory, at 0 K", "program": "dft"}, "notes": ["The indices and the reflectance, at normal incidence, hold well below the gap and above the vibrations, and the polarisability is by Clausius and Mossotti's relation. A single permittivity is a mean over directions, and the single index and the reflectance follow from the mean electronic permittivity. The principal indices are listed lowest first, and the birefringence is their spread.", "Tensors have x along a and y in the plane of a and b, and a Born tensor is that of the atom at its site's listed position, with a row for each direction of the field.", "The listed frequencies are harmonic, at Γ and transverse, with each degenerate set given once, and a negative one is imaginary. Stability away from Γ wasn't calculated.", "The remaining notes are on the crystal's structure and ground state.", "r²SCAN puts Cu's and Ag's filled d levels too high, so such a compound's gap is typically 1 to 2 eV too narrow, and can close."], "caution": "The crystal's structure or ground state is in some doubt; see the notes after the results.", "structure": {"cell": {"a": 5.628, "c": 13.583}, "sites": [["Ag", "6a", 0, 0, 0.25], ["Zn", "6b", 0, 0, 0], ["F", "18e", 0.4259, 0, 0.25]], "relaxed_in": "r²SCAN", "starting_structure": "a calculated one from the Alexandria database"}, "values": {"static_permittivity": null, "electronic_permittivity": 2.86, "ionic_permittivity": null, "refractive_index": 1.69, "principal_refractive_indices": [1.686, 1.693, 1.693], "birefringence": 0.007, "reflectance_below_the_gap": 0.066, "electronic_polarisability_Å3_per_formula_unit": 5.67, "static_permittivity_tensor": null, "electronic_permittivity_tensor": [[2.87, 0, 0], [0, 2.87, 0], [0, 0, 2.84]], "born_charges_e": [{"site": "Ag", "mean": 1.4, "tensor": [[1.45, 0, 0], [0, 1.45, 0], [0, 0, 1.29]]}, {"site": "Zn", "mean": 2.36, "tensor": [[2.37, 0.01, 0], [-0.01, 2.37, 0], [0, 0, 2.34]]}, {"site": "F", "mean": -1.25, "tensor": [[-1.16, 0, 0], [0, -1.39, -0.24], [0, -0.23, -1.21]]}], "infrared_active_frequencies_cm-1": [63, 93, 138, 150, 210, 244, 405, 429], "permittivity_that_each_adds": null, "other_optical_frequencies_cm-1": [-35, 55, 95, 196, 214, 217, 257, 270, 289, 514], "highest_polar_longitudinal_frequency_cm-1": 479}, "ground_state": {"method": "r²SCAN", "program": "dft", "energy_above_hull_meV_per_atom": 0, "magnetic_order": "none"}, "notes_on_the_results": {"notes": ["The static permittivity is too unsure to count as a result. A vibration at Γ is imaginary, at 35i cm⁻¹, so in r²SCAN the crystal would distort, unless zero-point motion or heat holds it. The ions' response holds only at a minimum. Moving the atoms along the vibration at 35i cm⁻¹ would lower the space group to C2/c, or further, depending on how its components are combined. As calculated, the static permittivity would be 8.91 in the plane of a and b and 19.7 along c, with a mean of 12.5.", "The lowest optical vibration's kinetic energy is 93% F, and the highest one's 100% F.", "The structure's symmetry forbids piezoelectricity.", "The remaining notes are on the crystal's structure and ground state.", "Learned potentials relaxed some other structures of this formula and put them higher, and DFT didn't calculate them, so one may still be lower."], "on_the_method": {"known_error": "In our tests against measurements, in r²SCAN, electronic permittivities under 5, in transition metals' compounds, were typically 10% off (4 crystals)."}}, "run_times": {"this_property": ["r²SCAN DFPT Γ-point phonons, permittivity and Born charges with their ground state (10 atoms, 5×5×5 k-mesh, further k-points of its own for the field's response): 21 s on 16 vCPUs (Intel Xeon)."]}}